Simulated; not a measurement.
{"film": "amorphous In₂O₃", "defect": "one H in an oxygen vacancy", "method": "Plane-wave PAW DFT in VASP 6.6.1, with the potentials In_d, Ga_d_GW, Zn, O and H, at 450 eV, in a periodic amorphous cell of about 72 metal atoms, made self-consistent at the one k-point (¼, ¼, ¼). Each run begins with a rough one in PBEsol, which in a charged cell gives a BRMIX warning, as it starts from neutral atoms. Every run is a single point at a structure that r²SCAN relaxed in our DFT code, in a cell that a learned potential had quenched. A defect's structure is a minimum from a search about one site. It needn't be the lowest there, nor its charge the stable one. The cell has one defect for about 100 O, and a uniform background cancels any charge. Its O are matched to the perfect film's by the least movement, which also names any vacant site, and a distance from the defect is from the nearest of that site and its H. r²SCAN and LAK are meta-GGAs, and HSE06 is a screened hybrid. A shift is a core electron's binding energy, as XPS sees it, less its element's mean in the perfect cell. An initial-state shift has no hole, and is that of the depth of r²SCAN's 1s level, for the metals too. A shift with the hole comes from the cost in total energy of taking an electron from one atom's O 1s, In 3d, Ga 2p or Zn 2p shell and out of the cell, while the valence electrons relax, without spin, and the atoms and the other core electrons are held. That cost less the 1s level's depth is set against its mean over eight O, or two atoms of that metal, drawn at random from the perfect cell, and the difference is added to the initial-state shift. A defect's cell is aligned with the perfect one on the levels of the half of the atoms that lie furthest from the defect. The atoms described are any hydroxyl's O, the nearest metal to any H on metal and, where electrons are trapped, the nearby metal or pair of metals whose spheres gain most s electrons in r²SCAN. Beside an H, those must also match the metals that hold the electrons in our DFT code. If that leaves no O or no metal, the most changed one is added, which is that within 4 Å whose 1s level the defect moves most, up or down. In, Ga and Zn count as bonded to O within 2.65, 2.35 and 2.5 Å, and to H within 2.45, 2.2 and 2.25, and H to O within 1.3.", "film's_making": "The film is modelled by 7 cubic, periodic and stoichiometric cells of 180 atoms, with no surface and no hydrogen of their own. A learned potential cooled each from a melt, at 30 K/ps from 1,900 to 700 K, at no pressure. Most compositions were cooled more slowly, but those like this one then tend to crystallise. 5 more of this film's cells were dropped for beginning to crystallise. r²SCAN relaxed the cells to zero pressure, though a cube keeps a shear stress of about 1 GPa, and aged them: it put a vacancy (neutral, and +2) or a proton at each O, or a hydride beside each metal atom, relaxed, undid that and relaxed again, and kept any form that was over 0.04 eV lower with no O–O or metal–metal bond. A wider search can still find lower ones. A sputtered or ALD film isn't made so, and its structure may differ.", "known_errors": "An initial-state shift can have the wrong sign beside a defect: in our first 450 or so defects, r²SCAN's hole added 0.4 to 1.0 eV at a hydroxyl, and took 0.3 to 1.0 eV from a metal with trapped electrons, 0.2 ± 0.1 from a hydride's metal and 0.1 ± 0.2 from an O beside a vacancy. Beside a charged defect that was alone, with no free carriers, the shifts would be roughly 0.2 eV higher for each positive charge and lower for each negative one, which can be 100% of them, and that isn't added. The few drawn atoms leave the zero of the shifts with a hole unsure by about 0.04 eV, or 8% of a shift of 0.5 eV. In five defects' cells, a cutoff of 600 eV or four k-points moved r²SCAN's shifts by at most 0.01 eV, or 2% of their mean size. Between gases, such shifts were within about 5% of those of PySCF with all electrons, though each metal had only two or three gases. No larger cell was tried, and no second code has repeated a film.", "lab_check": "Against hydroxyls' measured O 1s shifts in eight crystalline hydroxides and oxyhydroxides, r²SCAN's were 14% (0.16 eV) off on average, mostly too small, which passes our bar of 25%. LAK's and HSE06's were 12% off. In amorphous InGaZnO₄, ZnGa₂O₄ and ZnAl₂O₄, seven separations of O 1s from a metal's line, less the same in that metal's own oxide, were 92% (0.23 eV) off in r²SCAN, which misses that bar, though the sources themselves scatter by 0.1 to 0.3 eV. The shifts of metal–metal bonds in GaSe and InSe had the right sign and were 33% too small, but are too few for a test. No shift at a vacancy or a hydride was checked.", "series": "XPS shifts: single H atoms in oxygen vacancies in amorphous In₂O₃", "cell": {"name": "cell 3, site 165", "atoms_with_no_defect": "In72 O108", "side_Å": 13.46, "film's_density_g/cm³": 6.77}, "charge": "+1", "hydrogen_is": "H on metal", "metals_about_the_vacant_site_in_the_perfect_film": "In3", "atoms_within_4_Å_of_the_defect_or_described_below,_by_their_numbers_in_this_cell,_xyz_in_Å": "the vacant site: 0.01 -0.18 -0.30; H 179: 0.00 0.00 0.00; In 43: 1.09 0.54 1.37; In 71: -1.17 1.83 -0.38; O 158: 2.02 -0.60 -2.12; O 159: 0.13 2.54 1.24; O 150: -0.52 0.44 2.84; O 146: -2.76 0.84 0.70; O 103: 2.63 1.47 0.24; O 138: 0.39 2.62 -1.61; O 131: -2.07 -2.12 0.94; In 57: 0.94 -2.30 -2.43; O 118: -2.29 1.19 -2.23; In 8: -2.45 -0.65 2.38; O 135: 2.36 -0.89 2.40; O 98: 1.92 -3.23 -0.68; O 141: 0.16 -1.04 -4.02; In 33: 1.57 3.48 -0.05; In 70: 3.71 0.27 -1.27; O 89: -0.88 -3.35 -2.31; In 59: -0.72 -3.53 1.58; In 18: -3.85 0.16 -1.06; In 67: -1.62 0.04 -3.89; In 46: 1.73 0.57 -3.80", "about_this_form": ["The film doesn't go back once this defect is undone, so its changes include a lasting rearrangement."], "atoms": [{"line": "O 1s of atom 98", "is": "the most changed O within 4 Å", "neighbours_(and_how_many_O_each_metal_has)": "In at 2.08 Å (5 O), In at 2.09 Å (6 O), In at 2.21 Å (5 O)", "from_the_defect_Å": 3.62, "in_the_perfect_film": "In at 2.08 Å (5 O), In at 2.15 Å (5 O), In at 2.22 Å (5 O)", "moved_from_there_Å": 0.19, "initial-state_shift_in_r²SCAN_eV": -0.23, "of_which_the_change_from_the_perfect_film_eV": -0.46, "shift_with_the_hole_eV": {"r²SCAN": -0.28, "LAK": -0.25, "HSE06": -0.27}}, {"line": "In 3d of atom 43", "is": "the nearest metal to an H on metal", "neighbours": "O at 2.12, 2.17, 2.19 and 2.22 Å; H at 1.83 Å; nearest metal In at 3.13 Å", "from_the_defect_Å": 1.83, "in_the_perfect_film": "O at 2.09, 2.11, 2.16, 2.19 and 2.19 Å; nearest metal In at 3.11 Å", "moved_from_there_Å": 0.06, "initial-state_shift_in_r²SCAN_eV": 0.72, "of_which_the_change_from_the_perfect_film_eV": 0.33, "shift_with_the_hole_eV": {"r²SCAN": 0.56, "LAK": 0.55, "HSE06": 0.59}}], "other_atoms_within_4_Å": {"columns": "the atom (and its neighbours), its distance from the defect in Å, its initial-state shift in r²SCAN, and the change in that from the perfect film, in eV", "rows": ["In 71 (5 O and 1 H, was 6 O) 2.20 0.34 0.30", "O 158 (In3) 2.75 -0.27 0.22", "O 159 (In4) 2.83 -0.08 -0.02", "O 150 (In4) 2.92 0.49 -0.08", "O 146 (In4) 2.97 0.20 0.12", "O 103 (In4) 3.02 0.32 0.27", "O 138 (In3) 3.10 -0.08 0.02", "O 131 (In3) 3.10 -0.61 -0.06", "In 57 (5 O) 3.15 -0.10 -0.13", "O 118 (In4) 3.29 0.66 -0.05", "In 8 (6 O) 3.48 0.10 -0.06", "O 135 (In3) 3.48 0.66 -0.11", "O 141 (In4) 3.81 0.09 0.06", "In 33 (6 O) 3.82 0.12 0.02", "In 70 (6 O) 3.85 -0.16 0.14", "O 89 (In3) 3.86 -0.32 -0.31", "In 59 (5 O) 3.91 -0.18 -0.17", "In 18 (6 O) 3.95 0.04 -0.04", "In 67 (5 O) 3.95 0.32 0.07", "In 46 (5 O) 3.97 0.14 0.02"]}, "initial-state_shifts_in_r²SCAN_of_the_cell's_107_O": {"mean_change_from_the_perfect_film_of_the_12_within_4_Å_eV": -0.03, "greatest_eV": {"here": 0.89, "at_the_same_sites_in_the_perfect_film": 0.77}, "number_over_+0.8_eV": {"here": 1, "at_the_same_sites_in_the_perfect_film": 0}}, "rough_addition_to_the_shifts_beside_the_defect_if_it_were_alone,_with_no_background_or_free_carriers,_as_a_point_charge_in_the_film's_calculated_static_permittivity_eV": 0.16, "mean_seconds_for_one_hole_on_16_vCPUs,_with_the_last_two_starting_from_r²SCAN's_orbitals": {"the start in PBEsol": 246, "r²SCAN": 402, "LAK": 511, "HSE06": 2225}, "run_times": ["r²SCAN ground state, with core levels and field gradients, in VASP, 2 runs (180 atoms): 461 to 659 s each on 16 vCPUs (AMD EPYC, Intel Xeon).", "single points with a core hole in r²SCAN, then LAK, then HSE06, in VASP, 2 runs (180 atoms): 3,125 to 3,644 s each on 16 vCPUs (Intel Xeon).", "LAK ground state, with core levels and field gradients, in VASP (180 atoms): 738 s on 16 vCPUs (Intel Xeon).", "HSE06 ground state, with core levels and field gradients, in VASP (180 atoms): 3,041 s on 16 vCPUs (AMD EPYC)."]}